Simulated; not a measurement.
{"formula": "HfCoRuIn", "space_group": "F-43m", "property": "relaxed structure and formation energy", "method": {"name": "r²SCAN", "program": "dft", "known_error": "On magnetic metals in our tests, it missed measured formation enthalpies by 0.08 eV per atom and volumes by 2% on average. Its competing phases and elements may have used any of our builds. Put on one zero, their energies agreed within 0.13 meV per atom in nine of ten, but about one magnetic run in fifty ended in another state."}, "notes": ["A learned potential took the relaxation's first steps, and DFT finished it. No distortion of lower symmetry was looked for, except any that an order of spins or orbitals brings, so the crystal may be unstable against one.", "The values with spin–orbit coupling rest on a further run, with no atom moved and the spins started along c. All the others leave it out.", "The hull is built from a list of measured and predicted phases of these elements, in the same method. Most of those were relaxed by a learned potential and then loosely by DFT, which in a few left the potential's cell as it was.", "In our tests the cohesive energies of 22 transition metals missed by 0.4 eV per atom on average, and a compound carries its elements' errors in proportion.", "The states at the Fermi level are averaged over about 0.1 eV.", "Our list of phases has no other structure of this formula, so none was compared.", "r²SCAN puts the magnetic metals Cr, Fe and Co too low in energy beside many of their compounds, so one that has been made can seem unstable, most of all where that element is among its competing phases. In our tests, the formation energies of CoSb, Co₂P, Zr₂Co, HfCo₂, FeGe, FeSi and Cr₃Si lay about 0.1 to 0.2 eV per atom above measured ones, but those of Pt's alloys with Cr or Fe (CrPt₃, FePt, FePt₃ and Fe₃Pt) lay about as far below.", "A non-collinear magnetic order, of which none was calculated, may be lower.", "r²SCAN can give a metal moments that are too large, or that the real one lacks, and can choose the wrong order."], "values": {"formation_energy_eV_per_atom": -0.372, "energy_above_hull_meV_per_atom": 88, "cohesive_energy_eV_per_atom": 5.32, "band_gap_eV": 0.0, "states_at_fermi_level_per_eV_per_atom": 0.14, "unenhanced_sommerfeld_coefficient_mJ_per_K2_per_mol_of_atoms": 0.32, "density_g_per_cm3": 11.85, "volume_Å3_per_atom": 15.88, "magnetic_order": "antiferromagnetic", "kind_of_order_is_decided_in_this_method": true, "net_moment_μB_per_formula_unit": 0.0, "formation_energy_with_spin_orbit_eV_per_atom": -0.377, "band_gap_with_spin_orbit_eV": 0.0, "states_at_fermi_level_with_spin_orbit_per_eV_per_atom": 0.11, "dimensions_of_bonding": 3, "is_polar": false, "nearest_neighbours_Å": {"Co–In": 2.74, "Hf–Co": 2.74, "Hf–Ru": 2.74}, "neighbours": {"Hf": "4 Co at 2.74 Å, 4 Ru at 2.74 Å and 6 In at 3.17 Å", "Co": "4 In at 2.74 Å, 4 Hf at 2.74 Å and 6 Ru at 3.17 Å", "Ru": "4 Hf at 2.74 Å, 4 In at 2.74 Å and 6 Co at 3.17 Å", "In": "4 Co at 2.74 Å, 4 Ru at 2.74 Å and 6 Hf at 3.17 Å"}, "lowest_mixture_of_other_formulas": [{"formula": "HfRu", "space_group": "Pm-3m", "share_of_atoms": 0.375, "formation_energy_eV_per_atom": -0.864, "structure_is_from": "the Materials Project"}, {"formula": "RuIn3", "space_group": "P4_2/mnm", "share_of_atoms": 0.25, "formation_energy_eV_per_atom": -0.243, "structure_is_from": "the Materials Project"}, {"formula": "Co2HfIn", "space_group": "Fm-3m", "share_of_atoms": 0.25, "formation_energy_eV_per_atom": -0.302, "structure_is_from": "the Materials Project"}, {"formula": "Co", "share_of_atoms": 0.125}], "energy_above_that_mixture_meV_per_atom": 88}, "structure": {"cell": {"a": 6.334}, "sites": [["Hf", "4a", 0, 0, 0], ["Co", "4c", 0.25, 0.25, 0.25], ["Ru", "4d", 0.75, 0.75, 0.75], ["In", "4b", 0.5, 0.5, 0.5]], "relaxed_in": "r²SCAN", "before_relaxation": {"source": "a calculated one from the Open Quantum Materials Database", "space_group": "F-43m", "cell": {"a": 6.347}, "sites": [["Hf", "4a", 0, 0, 0], ["Co", "4c", 0.25, 0.25, 0.25], ["Ru", "4d", 0.75, 0.75, 0.75], ["In", "4b", 0.5, 0.5, 0.5]]}}, "notes_on_the_results": {"notes": ["The formation energy is relative to hcp Hf, ferromagnetic fcc Co (lower in r²SCAN than its usual form), hcp Ru and tetragonal In.", "It has no gap, as the valence and conduction bands overlap, by at least 0.29 eV.", "With spin–orbit coupling it has no gap, as the valence and conduction bands overlap by at least 0.30 eV. Without it there is none, as they overlap by at least 0.29 eV. The two overlaps come from different k-points, so a change in them needn't all be the coupling's."]}, "run_times": {"relaxation_and_ground_state": ["The learned potential PET-OMat, first guess at the structure, which DFT may not use (4 atoms): 19 s on 4 vCPUs (Intel Xeon).", "r²SCAN single point, 8 runs: from 5 s (4 atoms, 8×8×8 k-mesh, light settings) to 39 s (16 atoms, 128 k-points, spin-polarised, light settings) on 4 vCPUs (AMD EPYC), summing to 2.1 min.", "r²SCAN single point, 2 runs (spin-polarised): 14 s (8 atoms, 1,728 k-points) and 75 s (16 atoms, 864 k-points) on 16 vCPUs (AMD EPYC).", "r²SCAN relaxation, 2 runs (4 atoms, 9×9×9 k-mesh, spin-polarised): 17 s (4 steps) and 19 s (5 steps) on 4 vCPUs (AMD EPYC).", "r²SCAN relaxation, 4 runs (spin-polarised): from 16 s (8 atoms, 338 k-points, 5 steps) to 33 s (16 atoms, 147 k-points, 5 steps) on 16 vCPUs (AMD EPYC), summing to 85 s.", "r²SCAN single point with band energies, 4 runs (8 atoms, 1,728 k-points, spin-polarised): from 32 s (bands at 7 k-points) to 1.8 min (bands at 664 k-points) on 16 vCPUs (AMD EPYC), summing to 3.8 min.", "r²SCAN single point with density of states (8 atoms, 196 k-points, 1,568-point k-mesh for the density of states, spin-polarised): 17 s on 16 vCPUs (AMD EPYC).", "r²SCAN+SOC single point with density of states (8 atoms, 196 k-points, 1,568-point k-mesh for the density of states): 2.5 min on 16 vCPUs (AMD EPYC).", "r²SCAN+SOC single point with band energies (8 atoms, 196 k-points, bands at 12 k-points): 55 s on 16 vCPUs (AMD EPYC).", "Together these used 3.0 vCPU-hours."]}}